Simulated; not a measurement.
{"formula": "ZnTe", "space_group": "F-43m", "property": "the gap and the moments in a hybrid functional", "method": {"name": "a hybrid functional, starting from the crystal as relaxed in r²SCAN+rVV10", "program": "dft", "settings": {"hybrid": "B3LYP"}, "run_in": "B3LYP", "as_run": ["The DFT code calculated the crystal as relaxed in r²SCAN+rVV10, with no atom moved, in B3LYP, which has 20% exact exchange at every range, with parameters fitted to molecules."], "in_general": "Bands and any moments are made self-consistent in the hybrid from the ground state's magnetic order, with atoms held and without spin–orbit coupling. The less a crystal screens, the more exact exchange it needs. In our tests against 125 nonmagnetic solids' measured gaps, HSE06 was mostly nearer where PBE0 gave under 5 eV, which averaged 0.5 too wide. PBE0 was nearer above. Beyond 6.5 eV both fell short. The DFT code gives the levels and the moments, and our own scripts find the band edges among them.", "caveats": ["Spin–orbit coupling, which is left out, may narrow this gap. In our tests on 257 tellurides, pooled over methods from PBE and r²SCAN to hybrids and G₀W₀, it took 0.2 eV off the gap in the median, and up to 0.6."]}, "notes": ["The DFT code calculated the crystal as relaxed in r²SCAN+rVV10, with no atom moved, in B3LYP, which has 20% exact exchange at every range, with parameters fitted to molecules."], "values": {"band_gap_by_B3LYP_in_eV": 2.5}, "structure": {"cell": {"a": 6.082}, "sites": [["Zn", "4a", 0, 0, 0], ["Te", "4c", 0.25, 0.25, 0.25]], "relaxed_in": "r²SCAN+rVV10", "starting_structure": "a measured one from the Crystallography Open Database"}, "notes_on_the_results": {"notes": ["Band gap (B3LYP): 2.50 eV, direct, at Γ. Spin–orbit coupling, which is left out, may narrow this gap. In our tests on 257 tellurides, pooled over methods from PBE and r²SCAN to hybrids and G₀W₀, it took 0.2 eV off the gap in the median, and up to 0.6. r²SCAN+rVV10's own gap is 1.83 eV, and direct."]}, "run_times": {"this_calculation": ["B3LYP single point with band energies (2 atoms, 6×6×6 k-mesh, bands at 3 k-points): 8 s on 16 vCPUs (Intel Xeon)."]}}